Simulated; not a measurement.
{"step": "Ti(CH3)2Cp2* + H* → Ti(CH3)Cp2* + CH4*", "abbreviations": {"Cp": "cyclopentadienyl, C5H5"}, "face": "TiSi(210)", "about": "Part of a network of reactions for the thermal atomic layer deposition of TiSi on itself. The slab was cut from the crystal at rev-vdW-DF2's lattice (a = 6.520, b = 3.632, c = 4.994 Å), and is 8.2 Å thick, with its lowest 56% of atoms held and Si outermost. In rev-vdW-DF2 it had the lowest surface energy of 38 endings of 9 low-index faces that aren't polar, each in its smallest cell, at chemical potentials midway between those of the film's equilibria with its two neighbouring solids. In rev-vdW-DF2's tests of this slab with Cl, CO and an adatom, a finer k-mesh than the energies' moved an energy of adsorption by up to 0.005 eV (0.3%), a wider cell (where the site was the same) by 0.006 eV (0.4%), and more held layers by 0.03 eV (1.6%), where the percentages are of those energies' mean size.", "method": "Plane-wave PAW DFT in our DFT code. rev-vdW-DF2 made the structures and vibrations, from starts that learned potentials proposed, and r²SCAN+rVV10, optB88-vdW and RPBE are single points on those structures. optB88-vdW is close kin to rev-vdW-DF2, so their agreement shows little, and RPBE has no dispersion, so it binds large fragments too weakly. A star marks what is adsorbed. Each fragment is alone in its cell on a clean face, where a film that grows is crowded and rough. Energies are electronic, with no zero-point energy unless they say so. The slab is Ti64Si64, with its lowest 72 atoms held, in a cell of 1.95 nm² by 30 Å, with a dipole correction. Its k-mesh is 2×2 shifted for structures and 2×2 shifted for energies, which are extrapolated from a Gaussian smearing of 0.2 eV. Each energy had a search for lower electronic states. rev-vdW-DF2's also tested for a magnet, and the other methods have spin only where it found one. Wavenumbers are with the slab held still, so by the reduced mass the stretch of a bond to one of its atoms is too low, by up to about half where that atom is much the lighter. Reactants and products are each at their lowest found, and apart, from runs that aren't among those timed here. For a metal complex that any cycle doses, a whole silane, H2, O2, O3 and N2O, that is only among the forms in which it lands from the gas. Atoms count as bonded within 1.22 times the sum of their covalent radii plus 0.1 Å, and hollows of different stacking aren't told apart.", "search": "The learned potential PET-MAD began 18 scans and 40 guesses with the bonds half made, and refined the lowest, which it also tried at 24 other places. Another learned potential climbed from 32 copies of the lowest tops. DFT tried 4 of the lowest paths, and a lower one may exist. Moves between sites and conformers are taken to be faster than the step. One calculator jumped between all these structures, which is the likely cause of any warning on its trajectory's energy.", "known_errors": ["Against 15 barriers of small molecules on Ru, Rh, Ir and NiAl, derived from measurements (three are those of functionals that match molecular beams, one of them RPBE), the mean absolute error was 0.41 eV (46% of the mean size) in rev-vdW-DF2, 0.50 (55%) in r²SCAN+rVV10, 0.35 (39%) in optB88-vdW and 0.16 (18%) in RPBE. On average rev-vdW-DF2 put the 7 from the gas 0.56 eV (77%) too low, the 5 splittings on the surface 0.29 eV (31%) too low and the 3 recombinations 0.28 eV (22%) too high. In rev-vdW-DF2, 29 differences between them of over 0.2 eV (0.87 on average) were 58% off, and 86% had the right sign. So rev-vdW-DF2 missed our pass mark (0.2 eV and 25%, with differences under 50% off and 85% right in sign). RPBE met it. Trends between faces are barely tested. No measured case had a halogen, a precursor or a large ligand, or was on Mo or a silicide.", "In all 26 whole reactions that were checked against tabulated enthalpies (of metal halides, carbonyls and RuO₄), all four methods put the way from the gaseous precursor to the film too far uphill, by a mean 1.6 to 1.9 eV a molecule (47% to 57% of the mean size). Their spread doesn't show this error, and how it's shared among the steps is unknown.", "A random 162 steps were searched again on PET-MAD alone, about three times as hard and from another seed. In rev-vdW-DF2 its top was over 0.1 eV lower (about 14% of a typical barrier) in 24, and that much higher in 11. Only 10 of the lower ones were converged saddles that lead to the products, and those were at most 0.5 eV lower.", "As a test of the program alone, VASP made r²SCAN+rVV10 single points on the same structures for 1099 steps of smaller fragments without spin. Its barriers differed from our DFT code's by a mean 0.004 eV (0.6% of their mean size), and by at most 0.03."], "outcome": "The top is a saddle that was converged on DFT's forces, with a negative curvature along its mode. DFT relaxations from its two sides gave the structures before and after it. Those could stop at 0.05 eV/Å, so either may be a shelf and no true minimum.", "top_above_the_reactants_eV": {"rev-vdW-DF2": 0.98, "r²SCAN+rVV10": 1.03, "optB88-vdW": 1.03, "RPBE": 0.77, "range": "0.26 eV, 27% of their mean size (0.05 eV without RPBE)"}, "reaction_energy_eV": {"rev-vdW-DF2": -0.95, "r²SCAN+rVV10": -0.93, "optB88-vdW": -0.89, "RPBE": -0.65, "range": "0.30 eV, 35% of their mean size (0.06 eV without RPBE)", "signs": "agree"}, "rates": {"about": "By transition-state theory, at kT/h over the highest in free energy of the top and the two sides, with no tunnelling, diffusion or count of equivalent paths. Where two fragments meet, a constant is per site, and is to be multiplied by both coverages. The adsorbate's atoms vibrate harmonically on a rigid slab, with imaginary modes and those under 50 cm⁻¹ raised to that, which understates the entropy of what is loosely bound.", "°C": [200, 300, 400], "forward": {"rev-vdW-DF2_zero_point_change_to_the_top_eV": -0.03, "rev-vdW-DF2_prefactor_over_the_top_at_300_°C_per_s": "1.9e+13", "log10_rate_constant_per_s": {"rev-vdW-DF2": [3.1, 4.9, 6.2], "r²SCAN+rVV10": [2.6, 4.5, 5.9], "optB88-vdW": [2.6, 4.5, 5.9], "RPBE": [5.3, 6.8, 7.8], "range": [2.7, 2.3, 1.9], "range_without_RPBE": [0.5, 0.4, 0.3]}}, "backward": {"rev-vdW-DF2_zero_point_change_to_the_top_eV": -0.13, "rev-vdW-DF2_prefactor_over_the_top_at_300_°C_per_s": "4.8e+12", "log10_rate_constant_per_s": {"rev-vdW-DF2": [-6.6, -3.2, -0.8], "r²SCAN+rVV10": [-6.8, -3.4, -1.0], "optB88-vdW": [-6.5, -3.1, -0.7], "RPBE": [-1.1, 1.3, 3.1], "range": [5.7, 4.7, 4.1], "range_without_RPBE": [0.3, 0.3, 0.3]}}}, "in_rev-vdW-DF2": {"apart": {"Ti(CH3)2Cp2*": "C to 1 Ti", "H*": "H to 1 Si and 2 Ti", "Ti(CH3)Cp2*": "Ti to 1 Si; C to 1 Ti; H to 1 Ti", "CH4*": "no bond to the slab"}, "along_the_path": {"before": {"eV_against_the_top_on_the_structures_mesh": -0.88, "parting_Ti1–C6_Å": 2.19, "forming_C6–H30_Å": 2.69, "bonded": "C to 1 Ti; H to 1 Si and 2 Ti"}, "top": {"eV_against_the_top_on_the_structures_mesh": 0.0, "parting_Ti1–C6_Å": 2.48, "forming_C6–H30_Å": 1.51, "bonded": "C to 1 Ti; H to 1 Ti"}, "after": {"eV_against_the_top_on_the_structures_mesh": -0.98, "parting_Ti1–C6_Å": 5.04, "forming_C6–H30_Å": 1.11, "bonded": "C to 1 Ti"}}, "at_the_top": {"bonds_to_the_slab_Å": {"C6–Ti(s)": [2.48], "H30–Ti(s)": [1.86]}, "own_bonds_Å": {"Ti1–C2": 2.17, "Ti1–C6": 2.48, "Ti1–C10": 2.4, "Ti1–C12": 2.41, "C10–C12": 1.42, "Ti1–C14": 2.4, "C12–C14": 1.42, "Ti1–C16": 2.37, "C14–C16": 1.42, "Ti1–C18": 2.37, "C10–C18": 1.42, "C16–C18": 1.42, "Ti1–C20": 2.41, "Ti1–C22": 2.37, "C20–C22": 1.41, "Ti1–C24": 2.35, "C22–C24": 1.43, "Ti1–C26": 2.4, "C24–C26": 1.42, "Ti1–C28": 2.42, "C20–C28": 1.42, "C26–C28": 1.41}, "bader_charge_e": -0.03, "bader_charges_e": {"Ti1": 1.66, "C2": -0.38, "C6": -0.39, "C10": -0.12, "C12": -0.12, "C14": -0.14, "C16": -0.15, "C18": -0.14, "C20": -0.13, "C22": -0.14, "C24": -0.15, "C26": -0.1, "C28": -0.12}, "work_function_eV": {"clean": 4.58, "with_it": 3.68}, "d_band_centre_of_the_bonded_atoms_when_clean_eV": 0.99, "largest_move_of_a_slab_atom_Å": 0.12, "wavenumbers_cm-1": "1112i 32 44 49 54 58 69 75 104 181 196 201 224 234 237 246 261 279 294 305 322 348 391 421 472 511 587 592 597 600 683 687 804 808 813 815 826 828 831 831 834 840 895 902 908 919 928 953 1003 1010 1013 1015 1047 1055 1058 1061 1126 1134 1135 1247 1252 1296 1335 1364 1367 1370 1370 1398 1400 1428 1431 1434 1435 1487 2807 2923 2997 3011 3063 3082 3096 3127 3130 3137 3140 3144 3146 3150 3158 3162", "structure_Å": "Ti1 0.00 0.00 4.20; C2 1.85 0.24 5.30; H3 2.55 -0.58 5.05; H4 2.33 1.20 5.05; H5 1.69 0.23 6.39; C6 1.26 0.15 2.07; H7 0.18 0.07 1.81; H8 1.62 1.07 2.53; H9 1.74 -0.78 2.37; C10 -0.58 1.92 5.51; H11 -0.18 2.02 6.51; C12 0.03 2.41 4.32; H13 0.97 2.95 4.26; C14 -0.79 2.05 3.23; H15 -0.60 2.28 2.18; C16 -1.90 1.33 3.72; H17 -2.71 0.93 3.12; C18 -1.78 1.26 5.14; H19 -2.48 0.80 5.82; C20 -0.54 -2.13 3.22; H21 -0.56 -2.26 2.14; C22 -1.62 -1.72 4.03; H23 -2.62 -1.49 3.68; C24 -1.16 -1.68 5.38; H25 -1.76 -1.42 6.25; C26 0.20 -2.07 5.39; H27 0.84 -2.14 6.27; C28 0.59 -2.35 4.06; H29 1.58 -2.65 3.73; H30 2.15 0.19 0.85; Ti(s) 0.77 0.63 -0.32"}}, "notes": ["Ti(CH3)2Cp2* is taken as it lands from the gas, with no full bond from its Ti to the slab. A form with one may be much lower, and may be the one in which it lands on another face.", "Whatever has over nine atoms other than H is in a wider cell than the rest. Each energy is taken against its own cell's clean slab."], "run_times": ["a search for a fragment's poses with the learned potential PET-MAD (157 atoms): 1,797 s on 16 vCPUs (AMD EPYC).", "a search for a step's saddles with the learned potential PET-MAD (158 atoms): 2,848 s on 16 vCPUs (Intel Xeon).", "rev-vdW-DF2 search for a saddle and its ends in our DFT code, with the learned potential PET-MAD choosing the steps, 2 runs (158 atoms): 4,986 to 6,753 s each on 16 vCPUs (AMD EPYC).", "rev-vdW-DF2 relaxation of a slab in our DFT code (128 atoms): 98 s on 16 vCPUs (AMD EPYC).", "rev-vdW-DF2 single point on a slab in our DFT code, with a search for lower electronic states, 3 runs (128 to 158 atoms): 55 to 1,151 s each on 16 vCPUs (AMD EPYC, Intel Xeon).", "r²SCAN+rVV10 single point on a slab in our DFT code, with a search for lower electronic states, 2 runs (128 to 158 atoms): 223 to 596 s each on 16 vCPUs (AMD EPYC, Intel Xeon).", "optB88-vdW single point on a slab in our DFT code, with a search for lower electronic states, 2 runs (128 to 158 atoms): 70 to 280 s each on 16 vCPUs (AMD EPYC, Intel Xeon).", "RPBE single point on a slab in our DFT code, with a search for lower electronic states, 2 runs (128 to 158 atoms): 73 to 221 s each on 16 vCPUs (AMD EPYC, Intel Xeon).", "searches for saddles and their ends with a learned potential, and not DFT (158 atoms): 44 s on one shared H100.", "a run of our DFT code that needed more memory, 5 runs (158 atoms): 307 to 2,645 s each on 16 vCPUs (AMD EPYC, Intel Xeon).", "rev-vdW-DF2 force constants of an adsorbate by finite differences in our DFT code, 5 runs (158 atoms): 1,190 to 3,949 s each on 32 vCPUs (AMD EPYC, Intel Xeon)."]}